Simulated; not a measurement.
{"material": "amorphous Ba₂Ta₂O₇ on Si", "family": "amorphous insulators on silicon, germanium and other cubic channels", "design": {"channel": "Si", "host": "Ta", "guest": "Ba", "share": 0.5, "nitrogen": 0}, "what": "one periodic stack of amorphous Ba₂Ta₂O₇ and Si(001), with two interfaces", "formula": "Ba18Ta18O79Si88", "method": "A stack is periodic, with two abrupt interfaces on Si(001), and has no native oxide, interlayer, hydrogen or fixed charge. The insulator has just enough extra anions to take the electrons of the faces' cut bonds. The insulator was melted and quenched between the faces by the learned potential PET-MAD, with every mass set to 25 u, under restraints that keep the channel whole, its back bonds free of anions, the anions apart and the film unpolarised. Then r²SCAN relaxed it for up to about eight steps at one k-point, with the channel's inner planes held, and lined up the two sides by the potentials at their atoms. The insulator's edges are medians over 6 cells of the glass alone, which PET-MAD quenched and r²SCAN relaxed. They are from PBE0 with 1/ε∞ of exact exchange, in one snapshot of PET-MAD's zero-point and 300 K vibrations. The channel's edges are HSE06's at r²SCAN's lattice, with the valence edge raised as spin–orbit coupling raises r²SCAN's. The code is our DFT code, but for the channel's lattice and spin–orbit shift and the glass's ε∞, which are VASP's.", "check_against_measurements": {"summary": "This method failed its check, against internal photoemission from one group on 12 channels and photoemission from seven groups on silicon. Between channels, a change in the insulator's conduction edge over the channel's valence edge was 0.68 eV off (root mean square), where 0.5 was allowed and predicting no change gives 0.70. A change of insulator was 0.69 eV off for electrons, against 0.64, and 0.87 for holes, against 0.92. Without silica, both were about twice as far off as predicting no change. Against internal photoemission, the conduction edges of insulators other than silica lay 0.5 eV too low on silicon, on average, and 0.5 eV too high on germanium. Barriers for holes were 0.7 eV too high on average, and Al₂O₃'s and HfO₂'s on silicon 0.9 to 2.3 eV too high. Nine of the alloy channels weren't compared, SiGe among them. The channel's gap, which the barrier for electrons subtracts, is unchecked, as are the density, the permittivity and the bonds.", "properties": {}}, "caveats": ["The potential feels no long-range field, and it sets where the ions near the interface end up, and so the interface's dipole. Melting eight pairs again in r²SCAN moved their mean barriers by up to 0.7 eV, and the standard errors leave that out.", "A stack has a gap if r²SCAN gives it over 0.3 eV at its one k-point. The others are averaged in, and the mean is unsound if they are the majority.", "By our own rule, a cell is partly crystallised if its cations' strongest Bragg peak is over half a perfect crystal's. Glassy ones have 0.15 to 0.4 of it, and some lie between.", "The hybrid's gaps of these glasses can miss those of real films by about 2 eV either way. Silica's is 9.9 eV against a measured 8.9 (Afanas'ev and Stesmans, 2000)."], "against_photoemission": "This very pair wasn't compared. In the check's Ta₂O₅ on Si, the barrier for holes is 0.53 eV above one group's measured value. This design may miss by another amount.", "this_stack": {"electron_barrier_ev": 0.902, "hole_barrier_ev": 4.197, "r2scan_gap_at_one_k_point_ev": 1.22}, "mean_of_all_stacks": {"electron_barrier_ev": 1.312, "hole_barrier_ev": 3.787, "percent_with_a_gap": 100.0}, "partly_crystallised": false, "strongest_bragg_peak_of_the_cations": 0.328, "mean_atom_of_the_channel_faces": {"bonds_to_insulator_anions": 2.0, "bonds_to_insulator_cations": 0.0, "bonds_along_the_face": 0.0, "share_with_under_four_bonds": 0.0}, "largest_force_left_ev_angstrom": 0.147, "quench_ps": 13.8, "structure_from_learned_potential": {"lattice_angstrom": [[10.88, 0.0, 0.0], [0.0, 10.88, 0.0], [0.0, 0.0, 33.813]], "sites_fractional": [["Si", 0.9683, 0.9741, 0.4057], ["Si", 0.2645, 0.2654, 0.404], ["Si", 0.9842, 0.4719, 0.4046], ["Si", 0.2657, 0.7745, 0.4039], ["Si", 0.4813, 0.9851, 0.4066], ["Si", 0.7688, 0.2609, 0.4023], ["Si", 0.4732, 0.4762, 0.4026], ["Si", 0.7588, 0.7623, 0.4008], ["Si", 0.1253, 0.3719, 0.3621], ["Si", 0.3763, 0.1257, 0.364], ["Si", 0.1201, 0.8769, 0.3643], ["Si", 0.37, 0.6254, 0.364], ["Si", 0.6221, 0.3712, 0.3638], ["Si", 0.8742, 0.1197, 0.3622], ["Si", 0.6199, 0.8774, 0.363], ["Si", 0.8768, 0.6197, 0.3647], ["Si", 0.0004, 0.2464, 0.322], ["Si", 0.2476, 0.0019, 0.3233], ["Si", 0.9994, 0.7477, 0.3233], ["Si", 0.2477, 0.5006, 0.3223], ["Si", 0.4998, 0.2478, 0.3224], ["Si", 0.7466, 0.9991, 0.3219], ["Si", 0.4983, 0.7481, 0.3228], ["Si", 0.7479, 0.4994, 0.3233], ["Si", 0.125, 0.125, 0.2815], ["Si", 0.375, 0.375, 0.2815], ["Si", 0.125, 0.625, 0.2815], ["Si", 0.375, 0.875, 0.2815], ["Si", 0.625, 0.125, 0.2815], ["Si", 0.875, 0.375, 0.2815], ["Si", 0.625, 0.625, 0.2815], ["Si", 0.875, 0.875, 0.2815], ["Si", 0.0, 0.0, 0.2413], ["Si", 0.25, 0.25, 0.2413], ["Si", 0.0, 0.5, 0.2413], ["Si", 0.25, 0.75, 0.2413], ["Si", 0.5, 0.0, 0.2413], ["Si", 0.75, 0.25, 0.2413], ["Si", 0.5, 0.5, 0.2413], ["Si", 0.75, 0.75, 0.2413], ["Si", 0.125, 0.375, 0.2011], ["Si", 0.375, 0.125, 0.2011], ["Si", 0.125, 0.875, 0.2011], ["Si", 0.375, 0.625, 0.2011], ["Si", 0.625, 0.375, 0.2011], ["Si", 0.875, 0.125, 0.2011], ["Si", 0.625, 0.875, 0.2011], ["Si", 0.875, 0.625, 0.2011], ["Si", 0.0, 0.25, 0.1609], ["Si", 0.25, 0.0, 0.1609], ["Si", 0.0, 0.75, 0.1609], ["Si", 0.25, 0.5, 0.1609], ["Si", 0.5, 0.25, 0.1609], ["Si", 0.75, 0.0, 0.1609], ["Si", 0.5, 0.75, 0.1609], ["Si", 0.75, 0.5, 0.1609], ["Si", 0.125, 0.125, 0.1207], ["Si", 0.375, 0.375, 0.1207], ["Si", 0.125, 0.625, 0.1207], ["Si", 0.375, 0.875, 0.1207], ["Si", 0.625, 0.125, 0.1207], ["Si", 0.875, 0.375, 0.1207], ["Si", 0.625, 0.625, 0.1207], ["Si", 0.875, 0.875, 0.1207], ["Si", 0.9967, 0.0041, 0.0807], ["Si", 0.2492, 0.2529, 0.079], ["Si", 0.0023, 0.4996, 0.0783], ["Si", 0.2495, 0.7509, 0.0786], ["Si", 0.4987, 0.0006, 0.079], ["Si", 0.7523, 0.2501, 0.0794], ["Si", 0.4978, 0.5025, 0.0806], ["Si", 0.7469, 0.7554, 0.0825], ["Si", 0.1328, 0.3807, 0.0352], ["Si", 0.374, 0.126, 0.0381], ["Si", 0.1156, 0.8765, 0.0406], ["Si", 0.3813, 0.63, 0.0378], ["Si", 0.6237, 0.3757, 0.0412], ["Si", 0.8829, 0.1334, 0.0376], ["Si", 0.6298, 0.8775, 0.0398], ["Si", 0.8738, 0.6371, 0.0433], ["Si", 0.026, 0.239, 0.9937], ["Si", 0.2214, 0.0183, 0.0015], ["Si", 0.9744, 0.7706, 0.9983], ["Si", 0.2879, 0.4833, 0.9954], ["Si", 0.4922, 0.2633, 0.9981], ["Si", 0.7741, 0.986, 0.0002], ["Si", 0.5274, 0.7377, 0.9971], ["Si", 0.7295, 0.5305, 0.0067], ["O", 0.5252, 0.0593, 0.8049], ["Ta", 0.9857, 0.8325, 0.8253], ["O", 0.9793, 0.2869, 0.9508], ["O", 0.7383, 0.9941, 0.5608], ["Ta", 0.5455, 0.2293, 0.8158], ["O", 0.6292, 0.6252, 0.9846], ["O", 0.7561, 0.9924, 0.7886], ["Ba", 0.5358, 0.7549, 0.6877], ["O", 0.9057, 0.7433, 0.7872], ["O", 0.9765, 0.96, 0.5816], ["O", 0.1603, 0.9581, 0.6374], ["O", 0.6311, 0.7891, 0.8304], ["Ba", 0.4227, 0.1703, 0.6397], ["O", 0.5195, 0.5238, 0.4454], ["Ta", 0.5935, 0.89, 0.7885], ["O", 0.5367, 0.3208, 0.6814], ["O", 0.1189, 0.6224, 0.6262], ["Ba", 0.6975, 0.5834, 0.7971], ["O", 0.7691, 0.0519, 0.8807], ["O", 0.2507, 0.9367, 0.5564], ["O", 0.604, 0.5293, 0.7228], ["O", 0.7599, 0.2781, 0.9119], ["Ba", 0.7705, 0.3608, 0.6799], ["Ta", 0.3725, 0.9223, 0.9167], ["O", 0.5489, 0.1747, 0.5739], ["O", 0.3075, 0.493, 0.8629], ["O", 0.7742, 0.2348, 0.5303], ["Ba", 0.4952, 0.8163, 0.566], ["O", 0.7358, 0.2037, 0.4447], ["O", 0.6783, 0.7574, 0.5202], ["O", 0.8515, 0.5547, 0.6347], ["Ba", 0.7084, 0.8005, 0.9059], ["O", 0.7198, 0.2398, 0.8079], ["O", 0.4354, 0.8482, 0.7729], ["O", 0.7217, 0.0418, 0.9591], ["O", 0.2113, 0.1789, 0.6059], ["Ta", 0.1369, 0.0279, 0.5827], ["O", 0.2707, 0.5336, 0.952], ["O", 0.3677, 0.373, 0.418], ["O", 0.1473, 0.9056, 0.7276], ["O", 0.3694, 0.8832, 0.4134], ["Ba", 0.9833, 0.2574, 0.4778], ["O", 0.1545, 0.4284, 0.8044], ["O", 0.5196, 0.03, 0.4503], ["O", 0.8722, 0.8787, 0.9844], ["O", 0.3221, 0.3287, 0.5272], ["O", 0.2645, 0.4242, 0.605], ["Ba", 0.155, 0.6544, 0.9011], ["Ba", 0.4869, 0.4463, 0.9116], ["O", 0.7793, 0.0817, 0.6314], ["Ba", 0.2295, 0.987, 0.4759], ["O", 0.689, 0.7186, 0.441], ["Ba", 0.1672, 0.6474, 0.7558], ["Ta", 0.4757, 0.4205, 0.7223], ["O", 0.3919, 0.3728, 0.9882], ["O", 0.1175, 0.1526, 0.5401], ["O", 0.3556, 0.7824, 0.8896], ["Ta", 0.8488, 0.4171, 0.9205], ["Ta", 0.716, 0.1765, 0.578], ["O", 0.4118, 0.6474, 0.6172], ["Ba", 0.2526, 0.5395, 0.4809], ["Ba", 0.8404, 0.4764, 0.5593], ["O", 0.9836, 0.6411, 0.7045], ["Ta", 0.0077, 0.393, 0.8302], ["O", 0.39, 0.9628, 0.6819], ["Ba", 0.7442, 0.967, 0.4808], ["Ba", 0.5516, 0.2897, 0.4883], ["O", 0.0242, 0.7042, 0.9605], ["Ta", 0.6506, 0.1256, 0.9114], ["Ta", 0.6053, 0.639, 0.4875], ["O", 0.6728, 0.8367, 0.6226], ["O", 0.86, 0.8685, 0.4154], ["O", 0.554, 0.2199, 0.8723], ["O", 0.2126, 0.7433, 0.4468], ["O", 0.3516, 0.2462, 0.8188], ["O", 0.8136, 0.4652, 0.9728], ["O", 0.913, 0.8259, 0.6464], ["O", 0.1212, 0.1203, 0.9825], ["O", 0.7459, 0.5294, 0.8976], ["Ta", 0.8088, 0.9306, 0.6086], ["O", 0.9927, 0.0025, 0.8129], ["O", 0.2605, 0.0167, 0.8879], ["Ta", 0.3451, 0.4193, 0.8161], ["O", 0.6667, 0.4965, 0.5102], ["O", 0.899, 0.1618, 0.7489], ["O", 0.364, 0.5013, 0.7653], ["O", 0.3431, 0.4834, 0.6853], ["O", 0.6698, 0.8119, 0.7448], ["Ta", 0.1995, 0.3095, 0.5627], ["Ta", 0.286, 0.563, 0.6388], ["O", 0.4497, 0.6711, 0.5078], ["O", 0.9371, 0.8146, 0.8771], ["O", 0.2075, 0.2083, 0.4435], ["O", 0.2779, 0.9398, 0.9653], ["O", 0.8753, 0.3665, 0.4118], ["O", 0.5466, 0.2244, 0.9554], ["O", 0.4937, 0.8041, 0.9563], ["O", 0.5133, 0.2989, 0.7605], ["O", 0.9728, 0.2263, 0.8355], ["O", 0.5304, 0.9937, 0.9053], ["Ba", 0.0107, 0.0701, 0.9048], ["O", 0.0427, 0.49, 0.4475], ["Ta", 0.2371, 0.8904, 0.6818], ["Ta", 0.9691, 0.6622, 0.6518], ["Ta", 0.8552, 0.1283, 0.7986], ["O", 0.8953, 0.4598, 0.7986], ["O", 0.5191, 0.4198, 0.8281], ["O", 0.7546, 0.3166, 0.6077], ["O", 0.1455, 0.7782, 0.8217], ["Ba", 0.8884, 0.9027, 0.7267], ["O", 0.9998, 0.0246, 0.4495], ["Ba", 0.2809, 0.9937, 0.8092], ["O", 0.989, 0.4517, 0.8829], ["O", 0.0724, 0.4049, 0.5435], ["O", 0.2681, 0.7205, 0.6798]]}, "structure_after_r2scan": {"lattice_angstrom": [[10.88, 0.0, 0.0], [0.0, 10.88, 0.0], [0.0, 0.0, 33.813]], "sites_fractional": [["Si", 0.97, 0.9723, 0.4043], ["Si", 0.265, 0.2646, 0.4021], ["Si", 0.9858, 0.4712, 0.4034], ["Si", 0.2684, 0.7718, 0.403], ["Si", 0.4818, 0.985, 0.4051], ["Si", 0.7713, 0.2595, 0.4014], ["Si", 0.4765, 0.4736, 0.4006], ["Si", 0.7606, 0.7605, 0.3993], ["Si", 0.1257, 0.3721, 0.3611], ["Si", 0.3765, 0.124, 0.3631], ["Si", 0.1224, 0.8744, 0.3638], ["Si", 0.3725, 0.6239, 0.3634], ["Si", 0.624, 0.3687, 0.3629], ["Si", 0.8754, 0.1184, 0.3615], ["Si", 0.6217, 0.8768, 0.3626], ["Si", 0.8782, 0.619, 0.3642], ["Si", 0.0003, 0.2463, 0.3215], ["Si", 0.2474, 0.0006, 0.3227], ["Si", 0.9995, 0.7475, 0.3228], ["Si", 0.2485, 0.5006, 0.3217], ["Si", 0.4996, 0.2471, 0.3217], ["Si", 0.747, 0.9989, 0.3214], ["Si", 0.4989, 0.7487, 0.3223], ["Si", 0.7489, 0.4989, 0.3228], ["Si", 0.125, 0.125, 0.2815], ["Si", 0.375, 0.375, 0.2815], ["Si", 0.125, 0.625, 0.2815], ["Si", 0.375, 0.875, 0.2815], ["Si", 0.625, 0.125, 0.2815], ["Si", 0.875, 0.375, 0.2815], ["Si", 0.625, 0.625, 0.2815], ["Si", 0.875, 0.875, 0.2815], ["Si", 0.0, 0.0, 0.2413], ["Si", 0.25, 0.25, 0.2413], ["Si", 0.0, 0.5, 0.2413], ["Si", 0.25, 0.75, 0.2413], ["Si", 0.5, 0.0, 0.2413], ["Si", 0.75, 0.25, 0.2413], ["Si", 0.5, 0.5, 0.2413], ["Si", 0.75, 0.75, 0.2413], ["Si", 0.125, 0.375, 0.2011], ["Si", 0.375, 0.125, 0.2011], ["Si", 0.125, 0.875, 0.2011], ["Si", 0.375, 0.625, 0.2011], ["Si", 0.625, 0.375, 0.2011], ["Si", 0.875, 0.125, 0.2011], ["Si", 0.625, 0.875, 0.2011], ["Si", 0.875, 0.625, 0.2011], ["Si", 0.0, 0.25, 0.1609], ["Si", 0.25, 0.0, 0.1609], ["Si", 0.0, 0.75, 0.1609], ["Si", 0.25, 0.5, 0.1609], ["Si", 0.5, 0.25, 0.1609], ["Si", 0.75, 0.0, 0.1609], ["Si", 0.5, 0.75, 0.1609], ["Si", 0.75, 0.5, 0.1609], ["Si", 0.125, 0.125, 0.1207], ["Si", 0.375, 0.375, 0.1207], ["Si", 0.125, 0.625, 0.1207], ["Si", 0.375, 0.875, 0.1207], ["Si", 0.625, 0.125, 0.1207], ["Si", 0.875, 0.375, 0.1207], ["Si", 0.625, 0.625, 0.1207], ["Si", 0.875, 0.875, 0.1207], ["Si", 0.9965, 0.0042, 0.0813], ["Si", 0.2492, 0.2516, 0.0791], ["Si", 0.0022, 0.4998, 0.078], ["Si", 0.2499, 0.7498, 0.0792], ["Si", 0.4991, 0.9994, 0.0799], ["Si", 0.7512, 0.2516, 0.0798], ["Si", 0.4994, 0.5003, 0.0803], ["Si", 0.7524, 0.7496, 0.0824], ["Si", 0.1294, 0.3774, 0.0354], ["Si", 0.3755, 0.124, 0.0386], ["Si", 0.1179, 0.8778, 0.0418], ["Si", 0.3779, 0.6257, 0.0384], ["Si", 0.6257, 0.3751, 0.0396], ["Si", 0.8799, 0.1331, 0.0388], ["Si", 0.6286, 0.871, 0.0425], ["Si", 0.8785, 0.6359, 0.0401], ["Si", 0.0211, 0.2359, 0.9945], ["Si", 0.2224, 0.0188, 0.0026], ["Si", 0.9796, 0.7821, 0.9973], ["Si", 0.2833, 0.479, 0.9966], ["Si", 0.4886, 0.2615, 0.9987], ["Si", 0.7671, 0.9842, 0.0048], ["Si", 0.5262, 0.7333, 0.0003], ["Si", 0.7308, 0.5301, 0.0045], ["O", 0.5207, 0.034, 0.8028], ["Ta", 0.9755, 0.811, 0.8222], ["O", 0.969, 0.2826, 0.9517], ["O", 0.7559, 0.9787, 0.5602], ["Ta", 0.5435, 0.2033, 0.8169], ["O", 0.6279, 0.6255, 0.9838], ["O", 0.7551, 0.9638, 0.7926], ["Ba", 0.5595, 0.7193, 0.68], ["O", 0.8969, 0.7161, 0.7856], ["O", 0.9871, 0.9177, 0.5805], ["O", 0.1828, 0.9176, 0.6326], ["O", 0.6243, 0.7634, 0.8272], ["Ba", 0.4065, 0.1597, 0.647], ["O", 0.5261, 0.5173, 0.4439], ["Ta", 0.582, 0.8666, 0.7863], ["O", 0.556, 0.2977, 0.683], ["O", 0.1304, 0.5912, 0.6284], ["Ba", 0.7006, 0.5499, 0.8034], ["O", 0.7684, 0.0251, 0.8915], ["O", 0.2575, 0.9105, 0.5509], ["O", 0.6148, 0.5069, 0.7259], ["O", 0.7446, 0.2644, 0.9131], ["Ba", 0.7889, 0.3109, 0.6879], ["Ta", 0.3704, 0.8955, 0.9189], ["O", 0.542, 0.1237, 0.5884], ["O", 0.3077, 0.4741, 0.8611], ["O", 0.733, 0.2222, 0.5354], ["Ba", 0.4873, 0.7998, 0.564], ["O", 0.7408, 0.2037, 0.4448], ["O", 0.6649, 0.7652, 0.5164], ["O", 0.8672, 0.5118, 0.6439], ["Ba", 0.6928, 0.7829, 0.9039], ["O", 0.7182, 0.2109, 0.8075], ["O", 0.4222, 0.8181, 0.7748], ["O", 0.6967, 0.0396, 0.9665], ["O", 0.2076, 0.1459, 0.6046], ["Ta", 0.1438, 0.9944, 0.5793], ["O", 0.2592, 0.5259, 0.9527], ["O", 0.3695, 0.372, 0.4165], ["O", 0.1656, 0.8836, 0.7231], ["O", 0.3734, 0.8798, 0.4129], ["Ba", 0.9892, 0.2528, 0.4748], ["O", 0.1581, 0.4015, 0.8022], ["O", 0.5178, 0.0344, 0.449], ["O", 0.8713, 0.8881, 0.9852], ["O", 0.3128, 0.3056, 0.5261], ["O", 0.2667, 0.3876, 0.6061], ["Ba", 0.1513, 0.6341, 0.8996], ["Ba", 0.4814, 0.4343, 0.9128], ["O", 0.7832, 0.03, 0.6352], ["Ba", 0.2314, 0.986, 0.4726], ["O", 0.692, 0.7142, 0.4397], ["Ba", 0.1993, 0.6434, 0.7574], ["Ta", 0.4889, 0.3962, 0.723], ["O", 0.3894, 0.3713, 0.9881], ["O", 0.1175, 0.1225, 0.5382], ["O", 0.3654, 0.7469, 0.8954], ["Ta", 0.8428, 0.3984, 0.9181], ["Ta", 0.7076, 0.1416, 0.583], ["O", 0.42, 0.6094, 0.6138], ["Ba", 0.257, 0.5327, 0.477], ["Ba", 0.8283, 0.4402, 0.566], ["O", 0.0098, 0.6289, 0.7074], ["Ta", 0.0076, 0.3644, 0.8263], ["O", 0.409, 0.9316, 0.6785], ["Ba", 0.7396, 0.9648, 0.4779], ["Ba", 0.5523, 0.2866, 0.4835], ["O", 0.0356, 0.7522, 0.9546], ["Ta", 0.6428, 0.1077, 0.9161], ["Ta", 0.608, 0.6326, 0.486], ["O", 0.6861, 0.789, 0.6134], ["O", 0.8613, 0.8671, 0.4146], ["O", 0.5513, 0.1913, 0.8719], ["O", 0.216, 0.7397, 0.4462], ["O", 0.3501, 0.2208, 0.8185], ["O", 0.8094, 0.4727, 0.9674], ["O", 0.9159, 0.788, 0.6463], ["O", 0.1197, 0.1195, 0.9837], ["O", 0.7422, 0.5081, 0.891], ["Ta", 0.8189, 0.8934, 0.6062], ["O", 0.9936, 0.9733, 0.8019], ["O", 0.2514, 0.9706, 0.8859], ["Ta", 0.3445, 0.3948, 0.8153], ["O", 0.6783, 0.4976, 0.5103], ["O", 0.877, 0.1323, 0.7421], ["O", 0.3719, 0.4771, 0.765], ["O", 0.3546, 0.4449, 0.6839], ["O", 0.6583, 0.8121, 0.7391], ["Ta", 0.1944, 0.2792, 0.5624], ["Ta", 0.2969, 0.5285, 0.6381], ["O", 0.4508, 0.6506, 0.5075], ["O", 0.921, 0.7976, 0.8735], ["O", 0.2074, 0.2103, 0.4422], ["O", 0.2681, 0.9398, 0.9645], ["O", 0.8763, 0.3663, 0.4111], ["O", 0.5337, 0.219, 0.9548], ["O", 0.4856, 0.8041, 0.9608], ["O", 0.5141, 0.2714, 0.7606], ["O", 0.9757, 0.1964, 0.8279], ["O", 0.5219, 0.976, 0.9058], ["Ba", 0.0142, 0.9931, 0.9191], ["O", 0.0454, 0.4862, 0.4467], ["Ta", 0.2577, 0.8575, 0.6784], ["Ta", 0.9818, 0.6293, 0.6551], ["Ta", 0.8524, 0.1032, 0.7942], ["O", 0.8969, 0.4252, 0.7929], ["O", 0.5193, 0.391, 0.8282], ["O", 0.767, 0.2708, 0.6143], ["O", 0.1358, 0.7564, 0.8223], ["Ba", 0.8899, 0.8765, 0.7249], ["O", 0.0019, 0.0232, 0.4482], ["Ba", 0.2703, 0.9792, 0.8096], ["O", 0.9809, 0.4244, 0.8785], ["O", 0.0598, 0.3715, 0.5478], ["O", 0.2953, 0.6883, 0.679]]}, "definitions": "The barrier for holes is the channel's valence edge less the insulator's, and that for electrons is the insulator's conduction edge less the channel's. By our own rule, the glass's valence edge passes over one filled level for every 20 anions, which in oxides usually puts it 0.2 to 0.7 eV under the highest, and with nitrogen can put it further. Its conduction edge passes over up to as many empty levels that are spread over fewer than ten atoms.", "run_times": ["r²SCAN and HSE06 on the channel's crystal in our DFT code (8 atoms): 26 s on 16 vCPUs (Intel Xeon).", "melt, quench and vibrations of the glass with PET-MAD, 6 runs (99 atoms): 1,516 to 2,154 s each on 4 vCPUs (AMD EPYC).", "r²SCAN relaxation of the glass in our DFT code, 6 runs (99 atoms): 281 to 821 s each on 16 vCPUs (AMD EPYC, Intel Xeon).", "levels of the glass in our DFT code, once with HSE06 and twice with dielectric-dependent PBE0, 6 runs (99 atoms): 267 to 786 s each on 16 vCPUs (AMD EPYC, Intel Xeon).", "melt and quench of the insulator on the channel with PET-MAD, 10 runs (203 atoms): 536 to 1,494 s each on 16 vCPUs (AMD EPYC, Intel Xeon).", "r²SCAN relaxation of the stack in our DFT code, 10 runs (203 atoms): 139 to 433 s each on 16 vCPUs (AMD EPYC, Intel Xeon)."]}